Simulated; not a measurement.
{"formula": "Sc3Ru3Ga2B", "space_group": "P-62m", "property": "electric field gradients and quadrupole couplings", "method": {"name": "r²SCAN", "program": "dft", "known_error": "In our tests on 74 crystals, 83 quadrupole couplings of various elements lay typically 10% from the measured ones, and within 25% four times in five, though small ones can be far off."}, "notes": ["The gradients are for atoms at rest. Vzz is the tensor's principal value of largest size. A coupling is the size of eQVzz/h, for the isotope's tabulated quadrupole moment Q (Stone, IAEA, INDC(NDS)-0833, 2021)."], "caution": "Some of these results are doubtful; see the notes after them.", "structure": {"cell": {"a": 6.957, "c": 3.217}, "sites": [["Sc", "3f", 0.3655, 0, 0], ["Ru", "3g", 0.7624, 0, 0.5], ["Ga", "2d", "1/3", "2/3", 0.5], ["B", "1a", 0, 0, 0]], "relaxed_in": "r²SCAN", "starting_structure": "a calculated one from the Alexandria database"}, "values": {"sites": {"Sc": {"Vzz_1e21_V_per_m2": -1.31, "asymmetry": 0.27, "isotope": "45Sc", "quadrupole_coupling_size_MHz": 6.94, "highest_NQR_line_MHz": 1.48}, "Ru": {"Vzz_1e21_V_per_m2": -6.05, "asymmetry": 0.46, "isotope": "101Ru", "quadrupole_coupling_size_MHz": 67.3, "highest_NQR_line_MHz": 19.4}, "Ga": {"Vzz_1e21_V_per_m2": 12.5, "asymmetry": 0.0, "Vzz_axis": "along c", "isotope": "69Ga", "quadrupole_coupling_size_MHz": 51.8, "highest_NQR_line_MHz": 25.9}, "B": {"Vzz_1e21_V_per_m2": 0.02}}}, "ground_state": {"method": "r²SCAN", "program": "dft", "energy_above_hull_meV_per_atom": 0, "magnetic_order": "none"}, "notes_on_the_results": {"notes": ["By Löwdin's projections, Ga's p orbital along the axis of Vzz holds 0.70 electrons, and the two across it 0.94 each on average. These counts move charge from anions to cations, so they compare only between sites with like neighbours, and to about 0.03 electron. In our tests such counts followed large changes of a gradient, but not always those of about 10%.", "At Sc, Ru and B, a coarser mesh of k-points may change the gradient by up to a quarter, or by 0.04 × 10²¹ V/m² where it is small.", "At B the asymmetry comes out as 0.00, and 11B's coupling and highest NQR line as 0.015 and 0.008 MHz. Only Vzz is given as a value, and it shows only that the gradient is near zero, since in a metal so small a one may be mostly the k-mesh's noise."]}, "run_times": {"this_property": ["r²SCAN single point with electric field gradients (9 atoms, 3,600 k-points): 15 s on 16 vCPUs (AMD EPYC).", "r²SCAN single point with electric field gradients (9 atoms, 1,620 k-points): 40 s on 4 vCPUs (AMD EPYC).", "r²SCAN single point (9 atoms, 735 k-points): 28 s on 4 vCPUs (AMD EPYC).", "Together these used 8.5 vCPU-minutes."]}}